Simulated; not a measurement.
{"formula": "NaCaScF6", "space_group": "P4_2nm", "property": "spin–orbit splittings at the band edges", "method": {"name": "r²SCAN with spin–orbit coupling", "program": "dft", "known_error": "In our tests on 11 semiconductors with no atom heavier than tellurium, r²SCAN's split-off energies were typically 5% under the measured ones (in Carrier and Wei, arXiv:cond-mat/0403409), while its gaps are usually too narrow, and its spin splittings have had only one test against measurement (Sakano et al., arXiv:1205.3005)."}, "notes": ["The bands, and so the gap, were made self-consistent with spin–orbit coupling, with no atom moved.", "The remaining notes are on the crystal's structure and ground state.", "The gap of a halide in r²SCAN is typically 25 to 35% too narrow, by our tests."], "structure": {"cell": {"a": 5.051, "c": 10.167}, "sites": [["Na", "2a", 0, 0, 0], ["Ca", "2a", 0, 0, 0.3312], ["Sc", "2a", 0, 0, 0.6656], ["F", "4c", 0.1846, 0.1846, 0.5143], ["F", "4c", 0.1884, 0.1884, 0.8145], ["F", "4c", 0.2165, 0.2165, 0.1695]], "relaxed_in": "r²SCAN", "starting_structure": "a calculated one from the Alexandria database"}, "values": {"r²SCAN_gap_without_the_coupling_eV": 7.58, "r²SCAN_gap_with_the_coupling_eV": 7.58, "valence_top_at": "Γ", "conduction_bottom_at": "Γ", "valence_spin_splitting_meV": 0, "valence_spin_splitting_coefficient_α_eV_Å": "under 0.05", "conduction_spin_splitting_meV": 0, "conduction_spin_splitting_coefficient_α_eV_Å": "under 0.05"}, "ground_state": {"method": "r²SCAN", "program": "dft", "energy_above_hull_meV_per_atom": 25, "magnetic_order": "none"}, "notes_on_the_results": {"notes": ["Without the coupling, neither edge is a threefold level that lies clear of the other bands, so no split-off energy is given.", "Spins at the valence edge: the band's two branches lie within 1 meV of each other. Near Γ they have no splitting that is linear in k, or one with a coefficient under 0.05 eV Å.", "Spins at the conduction edge: the band's two branches lie within 1 meV of each other. Near Γ they have no splitting that is linear in k, or one with a coefficient under 0.05 eV Å."]}, "run_times": {"this_property": ["r²SCAN+SOC single point with band energies (18 atoms, 75 k-points, with a search for the band edges over many further k-points): 27 s on 16 vCPUs (AMD EPYC)."]}}